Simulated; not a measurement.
{"formula": "ScGaO3", "space_group": "P6_3cm", "property": "large polarons", "method": {"name": "r²SCAN, by Fröhlich's model and Feynman's solution of it, from the band masses, the Born charges and the vibrations at Γ", "program": "our DFT code", "known_error": "In our tests on six simple semiconductors and halides, the electrons' coupling lay within 20% of the value that follows from measurements in five (listed by Devreese, arXiv:cond-mat/0004497) and was half of it in CuCl (whose measured phonon we took from memory), and holes, edges of d or f bands and compounds of Pb, Bi or Po weren't tested."}, "notes": ["Masses are in electron masses, at the polar phonons' energy from each band edge, and α is the Fröhlich coupling. The model leaves out short-range forces, which can trap a carrier whatever its α.", "Here k is in the reciprocal vectors of the cell that is given.", "The remaining notes are on the crystal's structure and ground state.", "The gap in r²SCAN is typically 20 to 30% too narrow, by our tests."], "caution": "The crystal's structure or ground state is in some doubt; see the notes after the results.", "values": {"electron_frohlich_coupling": 1.53, "electron_polaron_binding_meV": 123, "electron_polaron_mass_m_e": 0.62, "hole_frohlich_coupling": 4.6, "hole_polaron_binding_meV": 391, "hole_polaron_mass_m_e": null, "mean_longitudinal_polar_phonon_meV": 79}, "structure": {"cell": {"a": 5.719, "c": 11.507}, "sites": [["Sc", "2a", 0, 0, 0], ["Sc", "4b", "1/3", "2/3", 0.0386], ["Ga", "6c", 0.3339, 0, 0.2731], ["O", "2a", 0, 0, 0.2988], ["O", "4b", "1/3", "2/3", 0.2519], ["O", "6c", 0.306, 0, 0.106], ["O", "6c", 0.3611, 0, 0.438]], "relaxed_in": "r²SCAN", "starting_structure": "a calculated one from the Materials Project"}, "ground_state": {"method": "r²SCAN", "program": "our DFT code", "energy_above_hull_meV_per_atom": 0, "magnetic_order": "none"}, "notes_on_the_results": {"notes": ["ε∞ is 4.17 and ε₀ is 14.8, and 1/ε∞ − 1/ε₀, as a mean over directions, is 0.172. The longitudinal polar modes that screen most lie between 61 and 90 meV.", "Electrons, at Γ: the conductivity mass is 0.46, and α uses ⟨√m⟩² = 0.45. Summed over the polar modes, α is 1.53, and with a mean phonon of 79 meV the length √(ħ/2mω) is 10.3 Å. The polaron is bound by 123 meV, and its mass is 0.62.", "Holes, at a point near k = (0.43, 0, 0): the conductivity mass is 3.2, and α uses ⟨√m⟩² = 4.1. Summed over the polar modes, α is 4.60, and with a mean phonon of 80 meV the length √(ħ/2mω) is 3.4 Å. The polaron is bound by 391 meV, and its mass is 16. With the band's anisotropy, the coupling adds to the polaron's mass, to first order, as α = 6.23 would in a round band. By direction and band, the masses run from about 1.4 to 12 or more, so one mass stands for them only roughly. The polaron's mass counts as no value, since at so strong a coupling it rises steeply with any error in α, and the carrier may trap itself. Another valley at Γ, 0.07 eV further from the gap, is left out.", "Each band within 0.12 eV of an edge is calculated out to 0.4 Å⁻¹ from it, and interpolated smoothly between the calculated directions. The conductivity mass is from the carriers' mean squared speed in those bands, by Boltzmann's weights. Their kT is set to two fifths of the phonons' energy, so that a parabolic band's current would be carried at that energy.", "For the coupling and the range of masses, a band is taken as a parabola in each direction, which understates α and the polaron's mass where it flattens further out. Where it doesn't reach the phonons' energy, the parabola is fitted where it comes nearest to that, and is rough. In the coupling, a split-off band counts by its Boltzmann factor at 300 K, or is left out if it's over 0.04 eV away and flat in some direction. A polaron's mass is the conductivity mass times the factor that Feynman's whole solution gives for the ellipsoid that best fits its band.", "The remaining notes are on the crystal's structure and ground state.", "Only estimates put some other structures of this formula higher, so one may still be lower. They rest partly on a stored DFT result in VASP's r²SCAN, shifted by a fit to the scale of our DFT code's r²SCAN, and partly on a structure that a learned potential relaxed, and DFT didn't."]}, "run_times": {"this_property": ["Our DFT code, r²SCAN DFPT Γ-point phonons, permittivity and Born charges with their ground state (30 atoms, 32 k-points, further k-points of its own for the field's response): 2.0 min on 16 vCPUs (AMD EPYC).", "Our DFT code, r²SCAN single point with band energies, 2 runs (30 atoms, 32 k-points): 17 s (bands at 42 k-points) and 31 s (bands at 91 k-points) on 16 vCPUs (AMD EPYC).", "Our DFT code, r²SCAN single point with band energies, 2 runs (30 atoms, 32 k-points, bands at 3 k-points): 16 to 18 s each on 4 vCPUs (AMD EPYC).", "Together these used 48 vCPU-minutes."]}}